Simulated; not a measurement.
{"property": "binding of a point defect to a dislocation", "host": "Si", "host_structure": "diamond-cubic", "dislocation": "90° Shockley partial", "burgers_vector": "1/6⟨112⟩, 2.22 Å long", "line": "⟨110⟩", "glide_plane": "{111}", "form": "glide set, with the single-period reconstruction, which in r²SCAN lies 0.06 eV/Å above the lowest form found", "defect": "Re in place of Si", "series": ["Substitutes for Si, and its vacancy, at the 90° Shockley partial (single period) in Si, by defect", "Re in place of Si at the dislocations of Si, by dislocation", "Substitutional Re at the 90° Shockley partial (single period) in diamond-cubic elements, by host"], "definition": "The defect's energy in the perfect crystal less that at its best place found at the core, each over the same cell without it, so that a positive value means attraction. The defect is defined by the atoms added and removed, and may take any shape. The main value has the Fermi level at the middle of each method's own gap, and on each side the charge that HSE06 makes stable there, among those found. The cores' own bands keep their filling.", "cell": "A periodic cell of 576 atoms, 15.4 Å long along the line, has two straight dislocations of opposite sign, joined by a ribbon of intrinsic stacking fault. Each lies 19 Å from the nearest other, and the cell was strained to cancel its mean stress, except along the line. One dislocation takes the defect.", "method": "Plane-wave PAW DFT in our DFT code, at 0 K, with no vibrations or spin–orbit coupling. Every run has a cutoff of 330 eV (the middle of its fade, and below the program's default for many elements) and Gaussian smearing of 0.01 eV. r²SCAN relaxed the structures, at its own lattice. The values in HSE06 and a dielectric-dependent r²SCAN hybrid (8.5% exact exchange, which is 1/ε∞ in r²SCAN) are single points on those. Each supercell's energy follows our DFT code's search for lower electronic states, magnetic ones included. The reference is a perfect supercell of 576 atoms with the same length along the line. Forces are under 0.02 eV/Å, at the k-point (¼, ¼, ¼). Charged cells have Kumagai and Oba's correction, with r²SCAN's static permittivity (a mean of 11.7), and the two cells are aligned by the potential at the atoms farthest from the cores. A charge counts only where our own test finds its carriers bound to the defect, and not spread through the cell or along a core. A carrier that only a hybrid's own relaxation would trap is missed.", "search": "At the core the learned potential PET-MAD made 64 relaxations, from unlike sites and from random leaps. At each charge of the main search another learned potential relaxed 44 starts. DFT relaxed 15 structures: the lowest of those and some sites picked for their strain or bonding, and at other charges its own lowest and some with a bond opened. The perfect crystal was searched likewise, with 6 in DFT.", "known_errors": "This kind of calculation missed its small check against measurements. In Si, r²SCAN binds neutral O 44% and neutral B 90% more strongly than measured, and neutral Au 53% more weakly, though measurements average over sites. A weaker check of sites, mostly against images of nitride alloys, passed with 9 of 10: in eight cases in GaN, AlN and diamond (four from one experiment) r²SCAN puts the solute on the observed side of the core, as its size alone would, and in GaN it picks the dislocation that gathers more Al, but not the one that gathers more Mg. Binding energies in other hosts, and the charge levels, are unchecked. In 15 repeats, a cell with 1.8 times the atoms changed r²SCAN's binding by 0.025 eV (3%) on average, and by up to 0.08 eV (20%) for a charged dopant in GaAs. In 5, a longer line changed it by 0.016 eV (1%) on average. In 29 random cases, two searches from different seeds, one twice as wide and neither with exchanges of atoms, gave main values within 0.05 eV in 25. For a vacancy and an interstitial in SiC they differed by 0.6 and 0.7 eV (19 and 66%). In 6 cases the energy at some charge differed by over 0.1 eV, so the other charges and the levels are less sure. On 67 bindings in 14 semiconductors, r²SCAN in VASP differed by 0.024 eV (2%) on average, and at most by 0.18 eV (43%), for Cu in InP. That leaves out five in which VASP ended in another spin state, and those in which it gave no value. In 58 tests of r²SCAN, PBEsol and RPBE on small cells, these settings gave forces within 0.5% of those at 600 eV with the default cores.", "doubts": ["Some of these results are doubtful; see the notes after them."], "charge": {"at_the_core": -1, "in_the_perfect_crystal": -1}, "binding_energy_eV": {"r²SCAN": 1.09, "HSE06": 1.33, "dielectric-dependent r²SCAN hybrid": 1.15}, "agreement": "All find attraction. They span 0.24 eV, or 20% of their mean size.", "by_charge": {"+1": {"r²SCAN at the core": "leaves holes in a band", "r²SCAN in the perfect crystal": "9 Si at 2.37–2.89 Å, 0.0 μB, and metastable, as freeing carriers to a band gains 1.17 eV"}, "0": {"r²SCAN at the core": "5 Si at 2.28–2.64 Å, 1.0 μB", "r²SCAN in the perfect crystal": "4 Si at 2.37 Å, 1.0 μB", "binding_eV": {"r²SCAN": 1.24, "HSE06": 1.32}}, "−1": {"r²SCAN at the core": "6 Si at 2.29–2.80 Å, 0.0 μB", "r²SCAN in the perfect crystal": "4 Si at 2.34 Å, 0.0 μB", "binding_eV": {"r²SCAN": 1.09, "HSE06": 1.33}}, "−2": {"r²SCAN at the core": "6 Si at 2.29–2.64 Å, 1.0 μB, but not stable while the clean core is neutral, so the core itself may hold these carriers", "r²SCAN in the perfect crystal": "not calculated"}}, "charge_levels": {"about": "Transitions between the charges that count, in eV above the perfect crystal's valence edge, so with no shallow, hydrogen-like ones. HSE06 has only the charges that r²SCAN makes stable, or nearly so, in or near its gap, at the core or in the crystal. The core's are given only within the window in which the clean core stays neutral, as judged by the clean array's bands and by opening a bond to trap two carriers.", "r²SCAN": {"crystal's_gap": 0.77, "in_the_perfect_crystal": {"0/−1": 0.21}, "window": [0.08, 0.59], "at_the_core": {"0/−1": 0.35}, "binding_eV_with_the_Fermi_level_at_the_window's_ends": [1.24, 1.09]}, "HSE06": {"crystal's_gap": 1.15, "in_the_perfect_crystal": {"0/−1": 0.48}, "window": [0.1, 0.98], "at_the_core": {"0/−1": 0.47}, "binding_eV_with_the_Fermi_level_at_the_window's_ends": [1.32, 1.33]}}, "by_place": {"about": "r²SCAN's binding at each unlike place that it relaxed, with the charge 0 there and in the perfect crystal.", "columns": ["x from the core's middle (Å)", "y", "the clean site's volume (% over the crystal's)", "nearest atoms", "binding (eV)"], "rows": [[-1.6, 0.3, 1.1, "5 Si at 2.28–2.64 Å", 1.24], [1.8, 0.2, 0.8, "5 Si at 2.28–2.60 Å", 1.16], [-0.4, -0.3, 0.0, "6 Si at 2.41–2.70 Å", 0.85], [0.5, -0.7, -1.2, "7 Si at 2.37–2.96 Å", 0.81], [0.6, 1.1, -1.2, "8 Si at 2.42–2.90 Å", 0.28], [0.6, 3.4, 6.3, "4 Si at 2.36–2.43 Å", 0.13], [-8.3, 9.9, 0.0, "4 Si at 2.36–2.37 Å", 0.02, "between the dislocations"], [-0.4, -3.5, -6.1, "4 Si at 2.32–2.37 Å", -0.07]]}, "structures_in_r²SCAN": {"about": "Of the main states. Atoms are given in Å from the guest, with z along the line, and at the core y normal to {111}. The crystal's nearest neighbours are 2.36 Å apart. A Löwdin charge depends on its basis, and suits only a comparison of the two places.", "clean_core": {"period_ang": 3.85, "in_7.70_ang_of_line": {"rings_of_3_4_5_or_7_atoms": {"5": 2, "7": 6}, "atoms_without_their_four_usual_neighbours": {}}, "shortest_and_longest_bonds_ang": {"Si–Si": [2.31, 2.45]}, "least_and_greatest_bond_angle_deg": [97, 134]}, "at_the_core": {"ang_from_the_core's_middle": 1.6, "side": "level with its middle", "clean_site's_Voronoi_volume_percent_over_the_crystal's": 1.1, "clean_site's_neighbours": {"Si": 4}, "electron's_potential_energy_at_the_clean_site_over_the_far_atoms'_eV": -0.16, "nearest_atoms": "6 Si at 2.29–2.80 Å", "ang_off_its_site": 0.58, "host_atoms_that_moved_over_0.3_bonds": 0, "Lowdin_charge_e": 0.09, "moment_added_to_the_cell_muB": 0.0, "charge_correction_eV": 0.06, "atoms": ["Re 0.00 0.00 0.00", "Si 0.04 -0.68 2.18", "Si 1.04 -0.38 -2.04", "Si 0.00 2.37 0.53", "Si -2.43 -0.43 0.51", "Si 2.45 -0.48 0.68", "Si 0.09 -2.55 -1.15", "Si -0.39 0.39 -3.70", "Si -1.15 3.41 -1.34", "Si -3.64 0.39 -1.40", "Si 0.17 -2.97 2.56", "Si 1.14 -3.72 0.59", "Si 3.96 0.36 -0.98", "Si 2.22 3.41 0.64", "Si -3.07 -2.73 0.55", "Si -0.62 0.35 4.18"]}, "in_the_perfect_crystal": {"nearest_atoms": "4 Si at 2.34 Å", "ang_off_its_site": 0.0, "host_atoms_that_moved_over_0.3_bonds": 0, "Lowdin_charge_e": 0.06, "moment_added_to_the_cell_muB": 0.0, "charge_correction_eV": 0.07, "atoms": ["Re 0.00 0.00 0.00", "Si 1.10 -0.78 1.91", "Si 1.10 -0.78 -1.91", "Si -2.21 -0.78 0.00", "Si 0.00 2.34 0.00", "Si 0.00 0.00 3.85", "Si 0.00 0.00 -3.85", "Si -2.23 -3.14 0.00", "Si 1.11 -3.14 -1.93", "Si 3.33 0.00 -1.93", "Si 1.11 -3.14 1.93", "Si 3.33 0.00 1.93", "Si 2.22 3.15 0.00", "Si -3.34 0.00 -1.92", "Si -3.34 0.00 1.92", "Si -1.11 3.15 -1.92", "Si -1.11 3.15 1.92"]}}, "notes_on_the_results": {"doubts": ["With the guest replaced by Si again, the dislocation relaxed up to 0.42 eV below the clean cell in r²SCAN. In every method such a fall is taken off the binding of each state whose core has changed in that way, which the main one's hasn't. A state that is only about halfway there is unsure by the whole fall, and a level includes any difference between its two charges' falls."]}, "run_times": ["r²SCAN relaxation of the host alone in the dipole's cell, with a search for lower electronic states, in our DFT code (576 atoms): 340 s on 32 vCPUs (AMD EPYC).", "a search of a defect's sites and shapes, with the learned potential PET-MAD, 2 runs (576 atoms): 250 to 288 s each on 16 vCPUs (Intel Xeon).", "r²SCAN relaxation of the defect in the dipole's cell, with a search for lower electronic states, in our DFT code, 15 runs (576 atoms): 48 to 118 s each on one H100.", "relaxations with a learned potential, and not DFT, 7 runs (576 atoms): 4 to 14 s each on one shared H100.", "r²SCAN relaxation of the host after the guest has left, in the dipole's cell, with a search for lower electronic states, in our DFT code, 3 runs (576 atoms): 29 to 37 s each on one H100.", "HSE06 single point of the defect in the dipole's cell, with a search for lower electronic states, in our DFT code, 2 runs (576 atoms): 66 to 68 s each on one H100.", "HSE06 single point of the host alone in the dipole's cell, with a search for lower electronic states, in our DFT code (576 atoms): 47 s on one H200.", "r²SCAN relaxation of carriers that the clean core traps, in the dipole's cell, with a search for lower electronic states, in our DFT code, 2 runs (576 atoms): 328 to 1,663 s each on 32 vCPUs (AMD EPYC).", "dielectric-dependent r²SCAN hybrid single point of the defect in the dipole's cell, with a search for lower electronic states, in our DFT code (576 atoms): 83 s on one H100.", "dielectric-dependent r²SCAN hybrid single point of the host alone in the dipole's cell, with a search for lower electronic states, in our DFT code (576 atoms): 59 s on one H200.", "r²SCAN relaxation of the host alone in the perfect supercell, with a search for lower electronic states, in our DFT code (576 atoms): 321 s on 32 vCPUs (AMD EPYC).", "r²SCAN relaxation of the defect in the perfect supercell, with a search for lower electronic states, in our DFT code, 6 runs (576 atoms): 45 to 220 s each on one H100.", "HSE06 single point of the defect in the perfect supercell, with a search for lower electronic states, in our DFT code, 2 runs (576 atoms): 59 to 275 s each on one H100.", "HSE06 single point of the host alone in the perfect supercell, with a search for lower electronic states, in our DFT code (576 atoms): 47 s on one H100.", "dielectric-dependent r²SCAN hybrid single point of the defect in the perfect supercell, with a search for lower electronic states, in our DFT code (576 atoms): 73 s on one H100.", "dielectric-dependent r²SCAN hybrid single point of the host alone in the perfect supercell, with a search for lower electronic states, in our DFT code (576 atoms): 56 s on one H200."]}